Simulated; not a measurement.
{"formula": "PbO2", "space_group": "Pa-3", "property": "Seebeck coefficient against doping and temperature", "of": {"carriers": "electrons"}, "method": {"name": "Boltzmann equation at a constant relaxation time, on HSE06's bands with spin–orbit coupling, as our own script fitted them to its levels and r²SCAN's", "program": "The DFT code and BoltzTraP2 26.3.1", "known_error": "In our tests on five undoped semimetals at 300 K, it had the wrong sign in two, and missed the measured coefficients by 8 to 79 μV/K, while it gave another, Fe₂VAl, a false gap of about 1 eV. In later tests with the DFT code on ScAs and WSi₂, whose bands overlap by over 1 eV, it had the right signs, and missed their small coefficients by up to 7 μV/K. Our only test on a doped crystal whose bands overlap by over 0.1 eV in r²SCAN was Cu₃SbSe₄, which is really a semiconductor, and there it missed measured coefficients by up to 370 μV/K."}, "notes": ["BoltzTraP2 interpolated the bands from 187 k-points that symmetry leaves distinct, and misses further points near the edges by about 6 meV.", "Each mass is that of one parabolic band with as many electrons and the same conductivity or Seebeck coefficient. Those are of the electrons alone, and count the undoped crystal's own among them.", "While one sign of carrier conducts, the coefficient depends on how the relaxation time changes with energy, and not on its length. The second set of values has scattering in proportion to the density of states, which in doped crystals missed measurements by more, nearly always falling short, and sometimes had the wrong sign. Among undoped semimetals it had the measured sign in CoSi, NbP, NbAs, TaAs and ScAs, but on r²SCAN's bands not in Fe₂VAl.", "Doping only moves the Fermi level in the static crystal's bands, which is crude at 10²¹ per cm³. Phonon drag and polarons are left out, and whether the crystal can be so doped or so heated isn't calculated."], "caution": "Some of these results are doubtful; see the notes after them.", "structure": {"cell": {"a": 5.367}, "sites": [["Pb", "4a", 0, 0, 0], ["O", "8c", 0.3369, 0.3369, 0.3369]], "relaxed_in": "r²SCAN", "starting_structure": "a calculated one from the Materials Cloud three-dimensional crystals database, as copied in the data set Massive Atomic Diversity"}, "values": {"net_doping_per_cm3": [1e+18, 1e+19, 1e+20, 1e+21], "seebeck_coefficient_microvolt_per_K": {"300 K": [-2, -16, -21, null], "600 K": [-21, -28, -41, null], "900 K": [-39, -42, -53, null]}, "seebeck_coefficient_with_scattering_by_density_of_states_microvolt_per_K": {"300 K": [-22, -16, -9, null], "600 K": [-21, -20, -17, null], "900 K": [-31, -30, -23, null]}, "conductivity_over_relaxation_time_1e18_per_ohm_m_s": {"300 K": [4.2, 4.4, 16, null], "600 K": [7.4, 7.6, 16, null], "900 K": [11, 12, 17, null]}, "undoped_seebeck_coefficient_microvolt_per_K": {"300 K": 0, "600 K": -21, "900 K": -38}, "undoped_seebeck_coefficient_with_scattering_by_density_of_states_microvolt_per_K": {"300 K": -23, "600 K": -21, "900 K": -31}, "undoped_conductivity_over_relaxation_time_1e18_per_ohm_m_s": {"300 K": 4.2, "600 K": 7.4, "900 K": 11}, "undoped_carriers_of_each_sign_per_cm3": {"300 K": 1.7e+19, "600 K": 3.7e+19, "900 K": 6.6e+19}, "fermi_level_above_the_conduction_band_bottom_eV": {"300 K": [0.13, 0.15, 0.48, null], "600 K": [0.25, 0.26, 0.48, null], "900 K": [0.35, 0.36, 0.5, null]}, "conductivity_mass_in_electron_masses": {"300 K": [0.12, 0.13, 0.18, null], "600 K": [0.15, 0.16, 0.18, null], "900 K": [0.17, 0.17, 0.19, null]}, "seebeck_mass_in_electron_masses": {"300 K": [0.099, 0.097, 0.15, null], "600 K": [0.12, 0.12, 0.15, null], "900 K": [0.14, 0.14, 0.15, null]}, "highest_power_factor_over_relaxation_time_1e10_W_per_m_K2_s": {"300 K": 0.77, "600 K": 2.7, "900 K": 4.8}, "doping_at_that_power_factor_per_cm3": {"300 K": 8e+19, "600 K": 9e+19, "900 K": 1e+20}, "seebeck_coefficient_at_that_power_factor_microvolt_per_K": {"300 K": -25, "600 K": -44, "900 K": -52}, "overlap_of_these_bands_eV": 0.03}, "ground_state": {"method": "r²SCAN", "program": "dft", "energy_above_hull_meV_per_atom": 35, "magnetic_order": "none"}, "notes_on_the_results": {"notes": ["Its coefficient falls faster with doping than any band allows, so the sums have failed.", "The bands are r²SCAN's, corrected by a fit to HSE06's own levels at 64 k-points. Near the edges the fit misses a point that is left out of it by about 26 meV, on average.", "The bands have an overlap of 0.03 eV, against an overlap of 0.12 eV in r²SCAN with spin–orbit coupling. A narrow gap or an overlap can change much with the method, and these results with it. HSE06 was made self-consistent on a thin k-mesh, which can widen a narrow gap by about 0.05 eV.", "Within 0.3 eV of their bottom, the conduction bands have minima at Γ (one valley). Near the valence band's top the fit misses one of HSE06's own levels by 113 meV.", "If the real crystal has a gap, even HSE06 may leave it too narrow or closed, since the structure was relaxed without one, which can move the bonds that set it.", "The undoped crystal's own electrons and holes change the coefficient by 10 μV/K or more up to 10¹⁹ per cm³ at 300 K, up to 10¹⁹ at 600 K and up to 10¹⁹ at 900 K, and the second set's often at heavier doping and lower temperature too. Those values hang on the overlap, and on giving electrons and holes the same relaxation time.", "The undoped values hang on the overlap, and the coefficient above all on the assumption that electrons and holes have the same relaxation time.", "A null Seebeck coefficient at one doping is where the Fermi level would lie over 0.5 eV beyond the overlap, which wasn't calculated.", "The highest power factor is sought among the dopings of 10¹⁷ to 10²¹ per cm³ that give the coefficient the carriers' own sign, and leave the Fermi level within 0.5 eV of the overlap. At 900 K it is still rising at one of those limits. At 300, 600 and 900 K its coefficient is under 100 μV/K in size, so the carriers' own conduction of heat would leave a poor thermoelectric.", "The remaining notes are on the crystal's structure and ground state.", "The crystal lies 35 meV per atom above another structure of this formula, a measured one (COD 9014175) in space group P4_2/mnm.", "The ground state's bands, in r²SCAN, touch or overlap only slightly, and that functional can close a real gap."]}, "run_times": {"this_property": ["r²SCAN+SOC single point with band energies, 7 runs (12 atoms, 432 k-points): from 9 s (bands at 14 k-points) to 27 s (bands at 111 k-points) on 16 vCPUs (AMD EPYC), summing to 1.7 min.", "Gaussian-process model of a hybrid's correction to the bands, 5 runs: 1 to 3 s each on 4 vCPUs (AMD EPYC), summing to 9 s.", "HSE06+SOC single point with band energies, 4 runs (12 atoms, 3×3×3 k-mesh, light settings): from 4.9 min (bands at 14 k-points) to 6.1 min (bands at 18 k-points) on 16 vCPUs (AMD EPYC), summing to 23 min.", "BoltzTraP2, band interpolation and Boltzmann transport (12 atoms, 11 bands, 187 irreducible k-points): 13 s on 4 vCPUs (AMD EPYC).", "BoltzTraP2, band interpolation and search for valleys (12 atoms, 11 bands, 187 irreducible k-points): 11 s on 4 vCPUs (AMD EPYC).", "Together these used 6.5 vCPU-hours."]}}